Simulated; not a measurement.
{"formula": "Ca(BF4)2", "space_group": "R-3", "property": "electric field gradients and quadrupole couplings", "method": {"name": "r²SCAN+rVV10", "program": "dft", "known_error": "In our tests on 74 crystals, 83 quadrupole couplings of various elements lay typically 10% from the measured ones, and within 25% four times in five, though small ones can be far off."}, "notes": ["The gradients are for atoms at rest. Vzz is the tensor's principal value of largest size. A coupling is the size of eQVzz/h, for the isotope's tabulated quadrupole moment Q (Stone, IAEA, INDC(NDS)-0833, 2021). A site's number counts its element's sites in the structure's order.", "The remaining notes are on the crystal's structure and ground state.", "The gap of a halide in r²SCAN+rVV10 is typically 25 to 35% too narrow, by our tests."], "caution": "The crystal's structure or ground state is in some doubt; see the notes after the results.", "structure": {"cell": {"a": 6.226, "c": 10.887}, "sites": [["Ca", "3a", 0, 0, 0], ["B", "6c", 0, 0, 0.3424], ["F", "6c", 0, 0, 0.2122], ["F", "18f", 0.0742, 0.2388, 0.6151]], "relaxed_in": "r²SCAN+rVV10", "starting_structure": "a calculated one from the Alexandria database"}, "values": {"sites": {"Ca": {"Vzz_1e21_V_per_m2": 0.29, "asymmetry": 0.0, "isotope": "43Ca", "quadrupole_coupling_size_MHz": 0.29, "highest_NQR_line_MHz": 0.062}, "B": {"Vzz_1e21_V_per_m2": 0.22, "asymmetry": 0.0, "Vzz_axis": "along c (towards a neighbouring F)", "isotope": "11B", "quadrupole_coupling_size_MHz": 0.213, "highest_NQR_line_MHz": 0.107}, "F1": {"Vzz_1e21_V_per_m2": 15.9, "asymmetry": 0.0}, "F2": {"Vzz_1e21_V_per_m2": 15.9, "asymmetry": 0.09}}}, "ground_state": {"method": "r²SCAN+rVV10", "program": "dft", "energy_above_hull_meV_per_atom": 22, "magnetic_order": "none"}, "notes_on_the_results": {"notes": ["By Löwdin's projections, B's p orbital along the axis of Vzz holds 0.51 electrons, and the two across it 0.52 each on average. These counts move charge from anions to cations, so they compare only between sites with like neighbours, and to about 0.03 electron. In our tests an imbalance of under 0.2 electron followed the gradient poorly.", "The remaining notes are on the crystal's structure and ground state.", "The crystal's relaxation began in space group P-1 with 11 atoms in the primitive cell, and ended within 0.03 Å of the higher symmetry of space group R-3.", "The crystal's strongest bonds, judged by their lengths, formed layers before its relaxation, and now form a three-dimensional network.", "The crystal lies 22 meV per atom above another structure of this formula, in space group Pbca."]}, "run_times": {"this_property": ["r²SCAN+rVV10 single point with electric field gradients (11 atoms, 324 k-points): 5 s on 16 vCPUs (Intel Xeon).", "r²SCAN+rVV10 single point (11 atoms, 324 k-points): 13 s on 16 vCPUs (Intel Xeon).", "Together these used 4.8 vCPU-minutes."]}}